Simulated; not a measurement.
{"subject": "Diffusion of one Cu adatom on one layer of pseudomorphic Pd on Mo(110)", "series": ["Adatoms on one layer of pseudomorphic Pd on Mo(110), in which the adatom changes", "Cu adatoms on Mo(110), with a pseudomorphic cap beneath them, in which the cap changes"], "substrate": "The cell has Mo₄₈Pd₁₆ and one adatom, in 10.89 × 10.89 Å at 109°, and is 22.2 Å high. It was cut from the bcc crystal (a = 3.143 Å in r²SCAN+rVV10), with close-packed rows along x, and its lowest 32 atoms are held. The added element's arrangement is a chosen model, begun on the sites that continue the metal's own stacking, and wasn't compared with others, such as mixed, clustered or misfitted ones. The clean slab was relaxed in each semilocal method, also from one random shake, after which it distorted by up to 0.52 Å in r²SCAN+rVV10 (which lowers the cell by 1.13 eV). Each method keeps its own lowest structure, and the others' began from r²SCAN+rVV10's. No other reconstruction was tried, whatever the real face does.", "method": {"r²SCAN+rVV10": "Plane-wave PAW in the DFT code, with a cutoff of 450 eV (the middle of a smooth one), 3 × 3 k-points centred on Γ, Gaussian smearing of 0.15 eV extrapolated to zero, and a dipole correction. Sites and saddles were run without spin, unless a test of each found a lower magnetic state. Each site and saddle is converged to 0.03 eV/Å on DFT's own forces, and each saddle's DFT curvature along its path is negative or nearly zero, unless a doubt says otherwise. Forces had an SCF tolerance of 1e-6 eV an atom, which is looser than the default. Each energy had the default, and the program's search for lower electronic states.", "PBEsol": "Converged in the same way at its own lattice constant (-0.4%), with a cutoff of 420 eV. Its points began at r²SCAN+rVV10's, and it had no search of its own for other sites or paths.", "RPBE": "Converged in the same way at its own lattice constant (+1.0%), with a cutoff of 420 eV. Its points began at r²SCAN+rVV10's, and it had no search of its own for other sites or paths.", "search": "The learned potential PET-MAD-S v1.6.0 and then PET-OMAD-S v1.0.0, corrected to this case's 12 r²SCAN+rVV10 points, proposed the structures. From 9 unlike places it found 1 site and traced 2 paths between sites, and 2 exchanges with one surface atom, of which DFT followed the lowest if it came within about 0.6 eV of the hops. Every energy here is DFT's, but which sites a saddle joins, and the stability of each point in other directions, rest on that corrected potential. An exchange that DFT didn't follow can still end far below the adatom's lowest site.", "left_out": "The energies have no zero-point or thermal part, and no spin–orbit coupling. The cell is neutral, and the surface has no defects but those named."}, "known_errors": ["No measurement on a strained, capped, alloyed or partly covered metal was compared. Against 87 measured barriers on flat faces, mostly of metals, r²SCAN+rVV10's median error is 26% (0.08 eV), more often too high than too low, which misses our mark of 20%. Between cases that share an adatom or a substrate and differ by over 0.1 eV, it has the right order in 169 of 186 pairs, with a mean error of 47% of the mean difference. The measurements have errors too, and those of different laboratories sometimes differ severalfold. On the 67 that all three have, the median errors are 25% in r²SCAN+rVV10, 26% in PBEsol and 19% in RPBE.", "Against 26 measured adsorption energies of metal atoms, nearly all on metals, r²SCAN+rVV10's median error is 26% (0.53 eV; always guessing the measured median gives 15%), and it binds too strongly in 21. That misses our mark of 10%.", "A harder search from other starts, begun on another potential, was made for 24 random cases of this sort. It changed none of 31 barriers by over 0.03 eV, and 2 more had a value in only one of the searches. Rearranged structures are only met by chance, and it met one over 0.1 eV below the usual search's lowest in 1 of those cases. In one its lowest site was 1.6 eV (20%) higher.", "In 15 random cases on flat metals, two more layers with a finer k-mesh and more vacuum changed barriers by a mean of 0.01 eV (2% of their mean size) and at most 0.03 eV, and adsorption energies by a mean of 0.04 eV (1% or less of their mean size) and at most 0.14 eV. In 1 case the larger cell gave no barrier. In one more the two cells' lowest sites were unlike structures, 2.8 eV apart.", "In 11 random cases on flat metals, a wider cell changed barriers by a mean of 0.01 eV (3% of their mean size) and at most 0.07 eV, and adsorption energies by a mean of 0.04 eV (1% of their mean size) and at most 0.11 eV. In one more the two cells' lowest sites were unlike structures, 1.1 eV apart."], "meanings": "An adsorption energy is from the clean slab and the free atom, and is negative where the atom binds. A barrier for hopping is the highest saddle on the lowest route that was found from the adatom's lowest site to a copy of it, less that site's energy. A structure counts as rearranged, and not as a site, if an atom of the slab has left its place, or if the adatom lies over 2 Å below where it would touch the slab from above (by covalent radii).", "energies_eV": {"barrier for hopping, in the easiest direction": {"r²SCAN+rVV10": 0.319, "PBEsol": 0.329, "RPBE": 0.231}, "adsorption energy": {"r²SCAN+rVV10": -3.157, "PBEsol": -3.152, "RPBE": -2.27}}, "agreement_between_methods": ["The barrier for hopping spans 0.098 eV among these 3 methods, or 33% of their mean size.", "The adsorption energy spans 0.887 eV among these 3 methods, or 31% of their mean size.", "They agree on the sign of each energy that more than one of them gives."], "rates_per_second": {"about": "At 25, 100, 250 and 400 °C, for crossing one copy of that saddle from the site that its barrier counts from, by transition-state theory with no tunnelling or recrossing. Every method takes r²SCAN+rVV10's prefactors, which treat the adatom alone, on a held slab, as a quantum harmonic oscillator. The prefactors haven't been checked against measurements, and an error of 0.1 eV in a barrier changes a rate 49-fold at 25 °C and 5.6-fold at 400 °C.", "hopping, in the easiest direction": {"prefactor": "2.3e12, 2.3e12, 2.3e12, 2.3e12 (from vibrations of 2.1, 4.1 and 5.0 THz at the site, and 3.3 and 5.5 THz across the saddle)", "r²SCAN+rVV10": "9.5e6, 1.1e8, 2.0e9, 9.5e9", "PBEsol": "6.4e6, 8.4e7, 1.6e9, 8.0e9", "RPBE": "2.9e8, 1.8e9, 1.4e10, 4.3e10", "fastest_over_slowest": "45, 21, 8.8, 5.4"}}, "routes_in_r²SCAN+rVV10": {"barrier for hopping, in the easiest direction": "Routes of this height span the whole plane. On the corrected potential one of them has 1 move, of 2.7 Å, and advances by (0.9, -2.6) Å."}, "sites_and_saddles_in_r²SCAN+rVV10": {"lowest site": {"place": "a long bridge (the lattice's own site)", "nearest_neighbours_A": "2 Pd at 2.46, 1 Pd at 2.67, 1 Pd at 2.71", "height_over_the_clean_slab's_outermost_atom_A": 1.71, "most_displaced_atom_of_the_slab": "Pd, by 0.17 Å", "adatom's_Bader_charge_e": 0.09, "adatom's_Hirshfeld_moment_muB": 0.0, "change_in_the_work_function_eV": -0.04, "atoms_around_the_adatom_A": "Cu 0.00 0.00 0.00; Pd -1.00 -1.43 -1.74; Pd 1.01 1.42 -1.74; Pd -1.72 1.21 -1.64; Pd 1.72 -1.22 -1.70; Mo -0.40 0.28 -3.80"}, "saddle of the hop": {"energy_over_the_lowest_site_eV": 0.319, "place": "a short bridge", "nearest_neighbours_A": "1 Pd at 2.43, 1 Pd at 2.44", "height_over_the_clean_slab's_outermost_atom_A": 1.96, "most_displaced_atom_of_the_slab": "Pd, by 0.13 Å", "adatom's_Bader_charge_e": 0.07, "adatom's_Hirshfeld_moment_muB": 0.0, "change_in_the_work_function_eV": -0.11, "adatom's_rough_share_of_the_motion_along_the_path": 0.97, "atoms_around_the_adatom_A": "Cu 0.00 0.00 0.00; Pd -1.37 0.01 -2.01; Pd 1.41 -0.08 -1.99; Pd 0.49 2.44 -1.90; Pd -0.36 -2.50 -1.91; Pd -2.21 2.59 -1.96; Pd 2.35 -2.63 -1.94"}}, "clean_surface": {"work_function_eV": {"r²SCAN+rVV10": 4.49, "PBEsol": 4.59, "RPBE": 4.27}, "top_layer's_d_band_centre_from_the_Fermi_level_eV": {"r²SCAN+rVV10": {"Pd": -2.57}}}, "free_atom": {"moment_muB": {"r²SCAN+rVV10": 1.0, "PBEsol": 1.0, "RPBE": 1.0}}, "run_times": ["r²SCAN+rVV10 relaxation of a bulk metal in the DFT code (1 atoms): 9 s on 8 vCPUs (AMD EPYC).", "r²SCAN+rVV10 relaxation of a clean slab (64 atoms): 426 s on 16 vCPUs (AMD EPYC).", "search for sites and paths on the learned potential PET-MAD-S v1.6.0 (65 atoms): 236 s on 8 vCPUs (AMD EPYC).", "r²SCAN+rVV10 single points that steer the search in the DFT code, 2 runs (65 atoms): 114 to 456 s each on 16 vCPUs (AMD EPYC, Intel Xeon).", "search for sites and paths on the learned potential PET-OMAD-S v1.0.0, corrected to the DFT points so far, 2 runs (65 atoms): 122 to 214 s each on 8 vCPUs (AMD EPYC, Intel Xeon).", "r²SCAN+rVV10 points that settle a minimum, and its search for lower states, in the DFT code (65 atoms): 570 s on 16 vCPUs (AMD EPYC).", "r²SCAN+rVV10 points that settle a saddle, and its search for lower states, in the DFT code (65 atoms): 954 s on 16 vCPUs (Intel Xeon).", "r²SCAN+rVV10 single point of a clean slab, with the search for lower states, in the DFT code (64 atoms): 349 s on 16 vCPUs (AMD EPYC).", "r²SCAN+rVV10 states of a free atom in the DFT code (1 atoms): 31 s on 8 vCPUs (AMD EPYC).", "r²SCAN+rVV10 single points for the adatom's vibrations in the DFT code, 2 runs (65 atoms): 179 to 187 s each on 16 vCPUs (AMD EPYC).", "PBEsol relaxation of a bulk metal in the DFT code (1 atoms): 7 s on 8 vCPUs (AMD EPYC).", "PBEsol relaxation of a clean slab, 2 runs (64 atoms): 30 to 202 s each on 16 vCPUs (AMD EPYC).", "PBEsol single point of a clean slab, with the search for lower states, in the DFT code (64 atoms): 196 s on 16 vCPUs (AMD EPYC).", "PBEsol states of a free atom in the DFT code (1 atoms): 11 s on 8 vCPUs (AMD EPYC).", "PBEsol points that settle a minimum, and its search for lower states, in the DFT code (65 atoms): 187 s on 16 vCPUs (AMD EPYC).", "PBEsol points that settle a saddle, and its search for lower states, in the DFT code (65 atoms): 281 s on 16 vCPUs (AMD EPYC).", "RPBE relaxation of a bulk metal in the DFT code (1 atoms): 7 s on 8 vCPUs (AMD EPYC).", "RPBE relaxation of a clean slab, 2 runs (64 atoms): 27 to 210 s each on 16 vCPUs (AMD EPYC).", "RPBE single point of a clean slab, with the search for lower states, in the DFT code (64 atoms): 279 s on 16 vCPUs (AMD EPYC).", "RPBE states of a free atom in the DFT code (1 atoms): 11 s on 8 vCPUs (AMD EPYC).", "RPBE points that settle a minimum, and its search for lower states, in the DFT code (65 atoms): 231 s on 16 vCPUs (AMD EPYC).", "RPBE points that settle a saddle, and its search for lower states, in the DFT code (65 atoms): 246 s on 16 vCPUs (AMD EPYC)."]}